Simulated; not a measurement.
{"material": "AlN with In on 33.3% of the cation sites, as a (0001) film at +1% biaxial strain", "series": ["AlN with 16 X on cation sites, in a cell of 48 formula units, as a film at +1% strain: the element X changes", "AlN with n In on cation sites, in a cell of 48 formula units, as a film at +1% strain: the number n changes", "AlN with 16 In on cation sites, in a cell of 48 formula units, as a film: the strain changes"], "method": "Plane-wave PAW DFT in our DFT code, with static nuclei, in a neutral periodic cell of 48 formula units, Al32In16N48. Structures were searched with the learned potential PET-MAD, which also proposed the steps, and relaxed on r²SCAN+rVV10's forces at the k-point (¼, ¼, ¼). Values in r²SCAN, PBEsol and LDA are each relaxed again in that functional, on its own lattice, and HSE06's are single points on the r²SCAN+rVV10 structures. Energies, gaps and charges are taken on four k-points that include Γ, after a search for lower electronic states, which also tries spin in the main method, and in the others if the gap is narrow. A gap is between the last filled and the first empty level there, a defect's included. The smooth cutoff is centred at 570 eV, or 510 eV in HSE06. The film is a bulk cell with no surfaces, whose plane is held at this strain from the same composition's stress-free wurtzite phase (positive is tensile). Its height is free. The cations are in one fixed quasi-random arrangement. Coordinations are Hoppe's effective ones, with their weighted bond lengths. The layered structure is the wurtzite's own cell, relaxed with each column's mean buckling held at zero, so it needn't be a minimum. Two cells' levels are lined up by the mean electrostatic potential at their N atoms. There is no vibrational, surface or interface energy.", "known_errors": ["The checks against measurements give mean differences, for r²SCAN+rVV10 unless another method is named. Our marks were set beforehand. A value's is in brackets, and changes between compositions or stresses have to be within 50% of their size, with 80% going the right way.", "The lattice constant a, against AlScN and GaScN films: 0.8% off on 13 values (mark 1%); the changes are 31% off; 9 of 9 go the right way. This met our marks.", "The ratio c/a, against AlScN, AlBN, GaScN and ZnMgO films: 0.9% off on 20 values (mark 1.5%); the changes are 33% off; 12 of 12 go the right way. This met our marks.", "The HSE06 gap, against AlScN, AlBN, AlYN and ZnMgO films: 12% off on 13 values (mark 10%); the changes are 39% off; 7 of 8 go the right way. This missed our marks.", "The dopant's share past which rock salt is lower than wurtzite, against where it first appears in films: 33% off on 4 values (mark 25%). This missed our marks. It's 49% against 35 to 40% in AlScN, 37% against 58% in ZnMgO, and 19% against 30% in AlCrN.", "Other dopants weren't checked, nor the effects of vacancies or strain.", "VASP's r²SCAN+rVV10 differs by 1% on 7 energies (of 339 meV per formula unit on average).", "In undoped crystals, on 33 energies (of 350 meV per formula unit on average), the differences from the RPA are 3% for r²SCAN+rVV10, 5% for r²SCAN, 9% for PBEsol, 6% for LDA and 4% for HSE06.", "A doped cell's stress-free phases are searched twice, the second time harder. So a lower form may remain.", "Another quasi-random arrangement of the dopants changed 36 energies between phases by 5% on average, and 27 meV per formula unit at most."], "energy_over_the_wurtzite_phase_meV_per_formula_unit": {"layered hexagonal (held flat)": {"r²SCAN+rVV10": 457.1, "r²SCAN": 457.5, "PBEsol": 429.3, "LDA": 444.7, "HSE06": 454.2, "methods_agree_on_the_sign": "yes"}}, "lowest_of_these": {"r²SCAN+rVV10": "wurtzite", "r²SCAN": "wurtzite", "PBEsol": "wurtzite", "LDA": "wurtzite", "HSE06": "wurtzite"}, "changes": {"from": "AlN with In on 33.3% of the cation sites, as a (0001) film at 0% biaxial strain", "the layered hexagonal (held flat) phase's energy over the wurtzite phase's, in meV per formula unit": {"r²SCAN+rVV10": -65.8, "r²SCAN": -62.2, "PBEsol": -64.8, "LDA": -68.5, "HSE06": -63.3, "methods_agree_on_the_sign": "yes"}, "the wurtzite phase's gap, in eV": {"r²SCAN+rVV10": -0.06, "r²SCAN": -0.06, "PBEsol": -0.07, "LDA": -0.06, "HSE06": -0.07, "methods_agree_on_the_sign": "yes"}, "the wurtzite phase's last filled and first empty levels, in eV": {"HSE06": [0.03, -0.04]}}, "phases": {"wurtzite": {"search": "PET-MAD relaxed 17 starts, of which 17 kept this phase, and r²SCAN+rVV10 refined 1.", "r²SCAN+rVV10": {"a_A": 3.274, "c_A": 5.192, "c_over_a": 1.586, "mean_u": 0.3828, "least_and_most_buckling_of_a_column_A": [0.42, 0.73], "volume_per_cation_site_A3": 24.1, "by_element": {"Al": {"coordination": 4.0, "bond_A": 1.918, "bader_charge_e": 2.49}, "In": {"coordination": 4.0, "bond_A": 2.137, "bader_charge_e": 1.55}, "N": {"coordination": 3.7, "bond_A": 1.96, "bader_charge_e": -2.18}}, "mean_stress_in_the_plane_GPa": 3.8}, "r²SCAN": {"a_A": 3.28, "c_A": 5.202}, "PBEsol": {"a_A": 3.279, "c_A": 5.203}, "LDA": {"a_A": 3.252, "c_A": 5.162}, "gap_eV": {"r²SCAN+rVV10": 2.39, "r²SCAN": 2.4, "PBEsol": 1.91, "LDA": 2.09, "HSE06": 3.16}}, "layered hexagonal (held flat)": {"r²SCAN+rVV10": {"a_A": 3.274, "c_A": 4.822, "c_over_a": 1.473, "mean_u": 0.5, "least_and_most_buckling_of_a_column_A": [0.0, 0.0], "volume_per_cation_site_A3": 22.38, "by_element": {"Al": {"coordination": 3.4, "bond_A": 1.847, "bader_charge_e": 2.51}, "In": {"coordination": 3.7, "bond_A": 2.072, "bader_charge_e": 1.62}, "N": {"coordination": 3.2, "bond_A": 1.888, "bader_charge_e": -2.21}}, "mean_stress_in_the_plane_GPa": -19.3}, "r²SCAN": {"a_A": 3.28, "c_A": 4.865}, "PBEsol": {"a_A": 3.279, "c_A": 4.818}, "LDA": {"a_A": 3.252, "c_A": 4.767}, "gap_eV": {"r²SCAN+rVV10": 2.16, "r²SCAN": 2.17, "PBEsol": 1.67, "LDA": 1.88, "HSE06": 2.9}, "last_filled_and_first_empty_levels'_shifts_from_the_wurtzite_phase_eV": {"HSE06": [0.65, 0.39]}}}, "r²SCAN+rVV10_structure_of_the_wurtzite_phase": {"cell_A": [[9.822, 0.0, 0.0], [0.0, 11.342, 0.0], [0.0, 0.0, 10.384]], "fractional_positions": {"Al": "0.9977 0.0097 0.9979; 0.1628 0.2458 0.0000; 0.9968 0.1602 0.2479; 0.9932 0.0079 0.5009; 0.1547 0.2515 0.5011; 0.9944 0.1680 0.7492; 0.1585 0.4125 0.7514; 0.9947 0.6735 0.2614; 0.1577 0.9255 0.2534; 0.9909 0.4973 0.5101; 0.9927 0.6672 0.7435; 0.1568 0.9208 0.7506; 0.3315 0.1673 0.2573; 0.5062 0.4104 0.2524; 0.5098 0.2496 0.4908; 0.3367 0.4950 0.0024; 0.5040 0.7456 0.9958; 0.5070 0.9205 0.2571; 0.5137 0.7521 0.5061; 0.5073 0.9129 0.7447; 0.8326 0.2467 0.9930; 0.6710 0.1618 0.2582; 0.6742 0.9990 0.5004; 0.8336 0.2480 0.5040; 0.6742 0.1627 0.7404; 0.8323 0.4137 0.7463; 0.6626 0.4993 0.9952; 0.8380 0.9220 0.2589; 0.6745 0.5009 0.5060; 0.8312 0.7516 0.5053; 0.6737 0.6688 0.7468; 0.8379 0.9202 0.7420", "In": "0.1625 0.4107 0.2484; 0.9958 0.4932 0.9913; 0.1596 0.7539 0.0019; 0.1597 0.7554 0.4973; 0.3352 0.9952 0.0052; 0.5049 0.2527 0.0073; 0.3369 0.0016 0.4935; 0.3303 0.1653 0.7425; 0.5066 0.4141 0.7464; 0.3382 0.6714 0.2431; 0.3349 0.4944 0.4958; 0.3334 0.6712 0.7523; 0.6698 0.9993 0.0003; 0.8307 0.4106 0.2536; 0.8309 0.7551 0.9977; 0.6677 0.6683 0.2529", "N": "0.9963 0.0018 0.1866; 0.1632 0.2298 0.1853; 0.9940 0.1685 0.4363; 0.1439 0.4114 0.4524; 0.9989 0.0068 0.6856; 0.1460 0.2546 0.6846; 0.9985 0.1717 0.9368; 0.1811 0.4051 0.9389; 0.9961 0.5201 0.1944; 0.1498 0.7624 0.2110; 0.9801 0.6565 0.4446; 0.1458 0.9330 0.4324; 0.9966 0.4993 0.6964; 0.1470 0.7600 0.7029; 0.9960 0.6637 0.9206; 0.1492 0.9300 0.9325; 0.3355 0.0001 0.2172; 0.5036 0.2433 0.2149; 0.3300 0.1890 0.4412; 0.5237 0.4119 0.4371; 0.3330 0.9787 0.6998; 0.5180 0.2383 0.6731; 0.3223 0.1727 0.9468; 0.4996 0.4296 0.9482; 0.3490 0.4875 0.1875; 0.5066 0.7727 0.1753; 0.3528 0.6781 0.4505; 0.5220 0.9095 0.4393; 0.3158 0.4906 0.6984; 0.5191 0.7545 0.6873; 0.3436 0.6585 0.9614; 0.5030 0.8992 0.9258; 0.6705 0.0007 0.2087; 0.8323 0.2319 0.1810; 0.6736 0.1631 0.4423; 0.8317 0.4122 0.4605; 0.6704 0.9988 0.6870; 0.8341 0.2487 0.6884; 0.6784 0.1719 0.9229; 0.8132 0.4055 0.9323; 0.6537 0.4926 0.1779; 0.8468 0.7640 0.2039; 0.6707 0.6647 0.4585; 0.8365 0.9173 0.4457; 0.6845 0.5091 0.6871; 0.8338 0.7547 0.6903; 0.6559 0.6582 0.9326; 0.8509 0.9286 0.9235"}}, "run_times": ["one phase's search with PET-MAD, and its r²SCAN+rVV10 relaxations in our DFT code (96 atoms): 189 s on 4 vCPUs (AMD EPYC).", "one phase's search with PET-MAD, and its r²SCAN+rVV10 relaxations in our DFT code (96 atoms): 113 s on 8 vCPUs (AMD EPYC).", "one phase's r²SCAN+rVV10 relaxations in our DFT code as a clamped film, with starts and steps from PET-MAD (96 atoms): 111 s on 8 vCPUs (AMD EPYC).", "one route's r²SCAN+rVV10 relaxations and elastic bands in our DFT code, with starts and steps from PET-MAD (96 atoms): 1,216 s on 8 vCPUs (Intel Xeon).", "r²SCAN+rVV10 single points in our DFT code, with a search for lower electronic states and Bader charges (96 atoms): 274 s on 8 vCPUs (AMD EPYC).", "the phases, bands and saddle relaxed again in r²SCAN, in our DFT code, with steps from PET-MAD (96 atoms): 1,196 s on 8 vCPUs (Intel Xeon).", "r²SCAN single points in our DFT code, with a search for lower electronic states (96 atoms): 68 s on 8 vCPUs (Intel Xeon).", "the phases, bands and saddle relaxed again in PBEsol, in our DFT code, with steps from PET-MAD (96 atoms): 275 s on 8 vCPUs (Intel Xeon).", "PBEsol single points in our DFT code, with a search for lower electronic states (96 atoms): 53 s on 8 vCPUs (AMD EPYC).", "the phases, bands and saddle relaxed again in LDA, in our DFT code, with steps from PET-MAD (96 atoms): 366 s on 8 vCPUs (Intel Xeon).", "LDA single points in our DFT code, with a search for lower electronic states (96 atoms): 104 s on 8 vCPUs (Intel Xeon).", "HSE06 single points in our DFT code, with a search for lower electronic states (96 atoms): 524 s on 16 vCPUs (AMD EPYC)."]}